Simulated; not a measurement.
{"formula": "NiGa2GeO6", "space_group": "C2/c", "property": "altermagnetism and spin splitting", "method": {"name": "r²SCAN+U (U = 2.4 eV on Ni)", "program": "dft", "known_error": "Its classing of a given order agreed with a second analysis for all 137 antiferromagnets in our tests, so it is as sure as the calculated order and structure."}, "notes": ["The remaining notes are on the crystal's structure and ground state.", "In our tests on oxides of divalent Mn or Ni, the gap in r²SCAN with a U was mostly too narrow, by up to 1.8 eV.", "r²SCAN+U can choose the wrong magnetic order, or give one to a crystal that really has none."], "structure": {"cell": {"a": 9.361, "b": 8.756, "c": 5.116, "beta": 98.01}, "sites": [["Ni", "4e", 0, 0.0858, 0.25], ["Ga", "8f", 0.1879, 0.4022, 0.2951], ["Ge", "4e", 0, 0.7361, 0.25], ["O", "8f", 0.106, 0.252, 0.082], ["O", "8f", 0.1136, 0.1006, 0.6285], ["O", "8f", 0.1284, 0.4129, 0.6298]], "relaxed_in": "r²SCAN+U (U = 2.4 eV on Ni)", "starting_structure": "a calculated one from the Alexandria database"}, "values": {"is_altermagnet": false, "largest_spin_moment_within_a_sphere_μB": 1.69}, "ground_state": {"method": "r²SCAN+U", "program": "dft", "energy_above_hull_meV_per_atom": 30, "magnetic_order": "antiferromagnetic"}, "notes_on_the_results": {"notes": ["In the calculated order, spins are parallel out to 5.12 Å, and opposed in all of the Ni–Ni pairs at 5.78 Å and in all at 6.33 Å. The real crystal's pattern can be another.", "It isn't an altermagnet, since a translation takes one spin's atoms to the other's, which makes the two spins' bands the same at every k-point. None of the orders that were searched is one."]}}